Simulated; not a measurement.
{"property": "capture of carriers at a defect's level", "host": "tetragonal SrTiO₃", "formula": "SrTiO3", "space_group": "I4/mcm", "defect": "Zn on a site of Ti", "symbol": "Zn_Ti", "level": "(0/-1)", "series": ["Capture at the levels of Zn_Ti in tetragonal SrTiO₃", "Capture at the (0/-1) level of Zn_Ti in tetragonal SrTiO₃, alone and with a neighbouring defect", "Capture at the (0/-1) level of defects on a site of Ti in tetragonal SrTiO₃", "Capture at the (0/-1) level of Zn on a cation's site, in several hosts"], "method": "Every value is calculated by DFT, and not measured, in our plane-wave PAW DFT code. Each is under its method's name: the screened hybrid HSE06; DD-r²SCAN, which is r²SCAN with a share of 1/ε∞ = 0.177 of unscreened exact exchange; the middle-range hybrid HISS; or plain r²SCAN, whose gap is too narrow. The cell has 130 sites, on r²SCAN's lattice, with one mean-value k-point and smooth cutoffs centred on 510 eV (HSE06 and HISS) and 540 eV (DD-r²SCAN and r²SCAN). Each charge's start came from a search of many sites, shapes and spins in r²SCAN and HSE06. HSE06 relaxed those starts. To find two states that a downhill path joins, one charge's structure is then given the other charge and relaxed. Each method relaxed both states at those spins, and followed each along the line through the minima, with closed shells kept unpolarised. Lower electronic states were searched for at both minima's structures, and not at the other points. The points take a looser SCF tolerance than the default, which moved a test's energy by under 0.2 meV. Where the carrier leaves its orbital on the defect, the difference of the two curves is extended as a straight line. Levels have Kumagai and Oba's correction (Phys. Rev. B 89, 195205), and count from that method's own band edges. The ions beyond the cell are added, as a second vibration that a point charge displaces, to the relaxation energies, Huang–Rhys factors, light, barriers and cross-sections. Cross-sections follow Alkauskas, Yan and Van de Walle (Phys. Rev. B 90, 075202), on each method's anharmonic curves. All take HSE06's electron–phonon coupling with the bands within 26 meV of the edge, uncorrected for the cell's charge, and a point charge's Sommerfeld factor at HSE06's harmonic mean mass. That analysis is by our own code. There is no spin–orbit coupling, dispersion term, vibrational entropy or narrowing of the gap by vibrations.", "lab_check": {"result": "This kind missed most of the marks that were set before it was compared with measurements. Only its levels passed. The figures are HSE06's, mostly for Si, Ge and GaN, and no gate oxide or silicon nitride was checked.", "levels": "Passed in HSE06 and DD-r²SCAN, and missed in the other two. 55 of 57 were found, and missed by 0.13 eV on average (10% of the gap), and by up to 0.67. DD-r²SCAN's missed by 0.13, HISS's by 0.18 and r²SCAN's by 0.28. Differences within a host missed by 0.14 eV, which is 90% of their mean size, though those over 0.2 eV had the right sign in 93% of pairs. The only three in oxides (Ga₂O₃ and ZnO) were all about 0.4 eV too shallow (34 to 71% of their depth). HSE06's gaps of GaN and AlN are 8% too narrow, and the other hybrids' 5 to 16% too wide. Oxides' gaps may be further off.", "relaxation_energies": "Missed. 20 were too large by 0.17 eV on average (53% of the measured mean), as an offset and not a factor, and the other hybrids' were larger still. In GaN about 0.07 eV of that comes from how the measured ones are defined. Changes within a host were good to 28%, and those over 0.1 eV had the right sign in 96% of pairs. Ten phonon energies were 37% too low, largely as they leave out the ions beyond the cell.", "light": "Missed. All 16 energies were too low, by 0.45 eV on average (17%; DD-r²SCAN's missed by 12% and HISS's by 11%) and by up to 1.3 in ZnO, though changes over 0.2 eV within a host all had the right sign. Ten widths in GaN were within 11% on average, but their order was unreliable.", "cross_sections": "Missed badly. 30 of 44 got a value. The 16 that release under three times their relaxation energy were off by a median factor of 10, and by up to 10⁵. The other 14 were off by a median factor of about 6,000, and by up to 10¹⁰ or more, nearly all too low, as were all 7 at attractive centres.", "barriers": "Missed. The cross-sections' own had a value for only 11, which missed by 0.02 eV on average, or as much as their size. Of the 16 classical barriers on the curves, 8 were under 0.1 eV, and the rest were 0.12 to 2.3 eV. So a high barrier or a small cross-section here doesn't show that the real capture is slow."}, "known_error": "A random sample, of 69 levels of 25 defects, was repeated in HSE06 in a cell about twice as large, at one k-point. In gaps over 2 eV the levels moved by 0.3% of the gap on average, the relaxation energies by 1.5% of their mean and the barriers by 5% of theirs. In narrower gaps those were 1.3%, 7% and 27%, the last mostly in a few cases. Cross-sections typically moved under twofold, but at worst by over 10⁵ (in Ge). By the later, fuller set of those repeats, about one in nine distances between the minima, and one in seven Huang–Rhys factors, moved by 10% or more. Searching 26 crossings in all coordinates changed their barriers by about 20% of their mean, and lowered 5 by over 0.1 eV. In a small cell, VASP's HSE06 repeated 172 sums of the two relaxation energies to 0.3% of their mean in the wider gaps, and to 0.5% in the narrower. In one more it ended in another electronic state, and was 55% higher. A barrier that rests on an extended curve is rough. Searching 47 defects again, with three times the random moves, found a state that was over 0.1 eV lower at 5 of their 154 stable charges (3%), all in oxides.", "definitions": "Q is the mass-weighted distance along the straight line from the higher charge's minimum (x = 0) to the lower's (x = 1). A charge's relaxation energy is its energy at the other's structure above its own minimum. Its phonon energy is from the cell's curvature along Q about that minimum, and its Huang–Rhys factor counts the phonons in its relaxation. A barrier on the curves is the least classical energy at which the two states meet, with the carrier at its band's edge. Tunnelling or a crossing off the line can make a real activation energy far lower, and a repulsive centre's field adds to it. Marcus's is (released − λ)²/4λ, for the mean relaxation energy λ, where the two are within twofold. A capture is inverted if it releases more than the final charge's relaxation energy. Light's energies are vertical ones, between the level and that band's edge. They're given where they lie in the gap and both charges keep the carrier on the defect, and don't show that it glows. A width is at half height, for a Gaussian. It takes one vibration along the line for all those in the cell, and so is narrower than they would give wherever soft and stiff ones both take part. A cross-section is for direct capture by many phonons alone, into one final structure, and is the coefficient over √(3kT/m), with the density-of-states mass. It leaves out capture through excited or hydrogen-like states, other vibrations, Auger capture and light, so a real one can be far larger. The carrier is taken to be in its band, though many oxides trap holes by themselves. A host's atom between the sites, with an empty site beside it, has sometimes just swung aside by about 1 Å, with its bonds whole. A small v is a vacancy.", "notes_with_values_in_HSE06_unless_they_name_another_method": ["This host has a very soft polar vibration, so its values depend more than most on the cell and the lattice.", "Some of these results are doubtful; see the notes after them."], "band_gap_eV": {"HSE06": 3.35, "DD-r²SCAN": 3.75, "HISS": 4.06, "r²SCAN": 2.3}, "level_above_valence_band_eV": {"HSE06": 1.23, "DD-r²SCAN": 1.18, "HISS": 1.71}, "distance_between_the_minima_u½Å": {"HSE06": 5.48, "DD-r²SCAN": 5.27, "HISS": 5.78}, "longest_move_of_an_atom_Å": {"HSE06": 0.9, "DD-r²SCAN": 0.93, "HISS": 1.13}, "part_of_each_relaxation_energy_from_ions_beyond_the_cell_eV": 0.31, "states": [{"charge": 0, "net_spin_μB": 0, "structure_in_HSE06": "One O lies between the sites, with 1 O at 1.46 Å, 1 Ti at 1.96 Å and 2 Sr at 2.40 to 2.42 Å. One Zn lies on a 6-fold site of Ti, with 5 O at 1.98 to 2.05 Å. A 6-fold site of O is empty, 1.26 Å from the O and 2.07 Å from the Zn. Those two atoms are 2.93 Å apart.", "relaxation_energy_eV": {"HSE06": 2.22, "DD-r²SCAN": 2.03, "HISS": 3.18}, "phonon_energy_meV": {"HSE06": 55, "DD-r²SCAN": 59, "HISS": 68}, "Huang_Rhys_factor": {"HSE06": 38.0, "DD-r²SCAN": 33.0, "HISS": 45.0}}, {"charge": -1, "net_spin_μB": 1, "structure_in_HSE06": "One Zn lies on a 6-fold site of Ti, with 6 O at 2.04 to 2.15 Å.", "relaxation_is_a_rough_one_from_an_extended_curve_in": "HSE06, DD-r²SCAN and HISS", "relaxation_energy_eV": {"HSE06": 4.1, "DD-r²SCAN": 4.15, "HISS": 4.6}, "phonon_energy_meV": {"HSE06": 27, "DD-r²SCAN": 27, "HISS": 28}, "Huang_Rhys_factor": {"HSE06": 150.0, "DD-r²SCAN": 140.0, "HISS": 160.0}}], "electron_capture": {"reaction": "Zn_Ti(0) + e⁻ → Zn_Ti(-1)", "centre": "neutral", "energy_released_eV": {"HSE06": 2.13, "DD-r²SCAN": 2.57, "HISS": 2.34}, "barrier_rests_on_an_extended_curve_in": "HSE06, DD-r²SCAN and HISS", "Marcus's_barrier_eV": {"HSE06": 0.08, "HISS": 0.15}, "no_cross_section": "No usable electron–phonon coupling was obtained."}, "hole_capture": {"reaction": "Zn_Ti(-1) + h⁺ → Zn_Ti(0)", "centre": "attractive", "energy_released_eV": {"HSE06": 1.23, "DD-r²SCAN": 1.18, "HISS": 1.71}, "Marcus's_barrier_eV": {"HSE06": 0.3, "HISS": 0.3}, "no_cross_section": "No usable electron–phonon coupling was obtained."}, "agreement_between_methods": {"the_level_lies": {"in the gap's lower half": "HSE06, DD-r²SCAN and HISS"}, "the_lower_barrier_on_the_curves_is": {"the electron's": "HSE06, DD-r²SCAN and HISS"}, "the_electron's_capture_is": {"not inverted": "HSE06, DD-r²SCAN and HISS"}, "the_hole's_capture_is": {"not inverted": "HSE06, DD-r²SCAN and HISS"}, "range_of_λ_among_the_hybrids_as_percent_of_its_mean": 24}, "atoms_in_HSE06": {"orbital_that_takes_the_carrier": "By Löwdin's projections at x = 0.5 and one k-point, which can make like atoms differ, it has 42% on O2 (mostly p) and 41% on O1 (mostly p), and 2% on the half of the atoms that is furthest from the defect.", "bonds_and_near_distances_that_change_most_Å_from_0_to_-1": ["O1–O2 1.459 → 2.340", "O1–Zn1 2.934 → 2.148", "Sr4–O1 3.769 → 2.993", "O1–Sr3 3.765 → 3.097", "Sr2–O9 2.958 → 2.730", "Sr2–O12 2.679 → 2.896"], "columns": "atom | place at x = 0, in Å from the defect's middle | move to x = 1, in Å | moments at x = 0 and 1, in μB | Bader charges likewise", "nearest_atoms": ["Zn1 | -0.27 -0.26 1.60 | 0.02 0.01 -0.09 | 0.00 0.03 | 1.37 1.40", "O1 | 0.51 0.52 -1.12 | -0.57 -0.48 0.51 | 0.00 0.49 | -0.72 -1.07", "O2 | 1.01 1.07 -2.37 | -0.02 0.06 -0.02 | 0.00 0.40 | -0.78 -1.15", "Ti1 | -0.39 -0.43 -2.58 | 0.09 0.07 0.07 | 0.00 -0.02 | 2.33 2.38", "O3 | -0.42 -0.39 3.56 | 0.06 -0.03 -0.01 | 0.00 0.00 | -1.32 -1.31", "O4 | 1.14 -1.69 1.37 | -0.04 -0.09 0.06 | 0.00 0.01 | -1.33 -1.32", "O5 | -1.68 1.15 1.32 | 0.02 0.08 0.20 | 0.00 0.01 | -1.32 -1.31", "O6 | 1.17 1.17 1.65 | 0.06 -0.02 0.03 | 0.00 0.00 | -1.30 -1.31", "O7 | -1.70 -1.69 1.24 | -0.06 0.05 0.04 | 0.00 0.02 | -1.32 -1.31", "Sr1 | -0.28 2.67 -0.43 | 0.03 -0.13 -0.04 | 0.00 0.00 | 1.63 1.63", "Sr2 | 2.68 -0.30 -0.43 | -0.18 0.03 -0.06 | 0.00 0.00 | 1.63 1.64", "O8 | -1.64 -1.64 -2.08 | 0.03 -0.03 -0.13 | 0.00 0.01 | -1.32 -1.35", "O9 | 1.03 -1.70 -2.45 | 0.08 0.06 0.05 | 0.00 0.00 | -1.35 -1.36", "O10 | -1.74 1.05 -2.40 | -0.03 0.01 -0.10 | 0.00 0.00 | -1.34 -1.35", "Sr3 | -0.24 -3.12 -0.48 | 0.00 0.07 0.00 | 0.00 0.00 | 1.63 1.63", "Sr4 | -3.12 -0.24 -0.48 | 0.09 0.01 -0.02 | 0.00 0.00 | 1.63 1.64", "O11 | 2.44 2.45 -4.28 | -0.02 0.07 -0.03 | 0.00 0.04 | -1.35 -1.35", "O12 | 3.88 1.14 1.48 | 0.05 0.06 0.07 | 0.00 0.00 | -1.36 -1.36"]}, "curves_in_HSE06": {"columns": "x | Q in u½Å | the cell's energy in eV above its own minimum, of Zn_Ti(0) | of Zn_Ti(-1). Brackets mark a point that the curve leaves out, as one charge's electrons are changing their state there or before it, and a dash one that wasn't obtained.", "points": ["-0.38 | -2.10 | 2.653 | (5.107)", "-0.30 | -1.65 | 1.445 | (3.905)", "-0.21 | -1.17 | 0.637 | (3.105)", "-0.13 | -0.73 | 0.223 | (2.697)", "0.00 | 0.00 | 0.000 | (2.485)", "0.12 | 0.68 | 0.134 | (2.605)", "0.25 | 1.37 | 0.447 | 1.909", "0.38 | 2.05 | 0.835 | 1.211", "0.50 | 2.74 | 1.220 | 0.713", "0.62 | 3.42 | 1.540 | 0.376", "0.75 | 4.11 | (1.757) | 0.160", "0.88 | 4.79 | (1.867) | 0.039", "1.00 | 5.48 | (1.906) | 0.000", "1.24 | 6.77 | (1.973) | 0.143", "1.48 | 8.11 | (2.309) | 0.619", "1.71 | 9.38 | – | 1.432", "1.92 | 10.54 | – | 2.680"]}, "host_crystal": {"primitive_cell_Å": ["-5.5178 0.0000 0.0000", "0.0000 -5.5178 0.0000", "2.7589 2.7589 3.9129"], "supercell_matrix": [[-2, 1, 0], [-1, -1, 1], [2, 1, 3]], "nearest_image_Å": 12.3, "means_over_directions_in_r²SCAN": {"optical_permittivity": 5.65, "static_permittivity": 335.0, "mean_longitudinal_optical_phonon_meV": 91}, "masses_of_one_band_and_valley_in_HSE06": {"electron": {"density_of_states": 1.0, "harmonic_mean": 0.59}, "hole": {"density_of_states": 3.2, "harmonic_mean": 1.2}}}, "notes_on_the_results": {"notes_with_values_in_HSE06_unless_they_name_another_method": ["At the other charge's structure Zn_Ti(0) has a lower electronic state than the one whose values are given: by 0.60 eV in HSE06 (net spin 2 μB), 0.66 eV in DD-r²SCAN (net spin 2 μB) and 1.08 eV in HISS (net spin 2 μB).", "Zn_Ti(-1) is never the lowest charge (a negative U), by at least 0.45 eV: 0 and -2 are equal at 0.77 eV from the valence band's edge.", "When the lowest Zn_Ti(0) was given an electron, a carrier stayed spread over the cell as it relaxed.", "In HSE06 the relaxation energy of Zn_Ti(0) is from a calculated point that the curves leave out, where the carrier has partly spread. The extended curve passes above it, at 3.11 eV, since the spreading lowers that point and the extension can overshoot.", "In HSE06, DD-r²SCAN and HISS an atom moves by over 0.6 Å, so one straight vibration describes the change only roughly.", "In DD-r²SCAN the relaxation energy of Zn_Ti(0) is from a calculated point that the curves leave out, where the carrier has partly spread. The extended curve passes above it, at 2.90 eV, since the spreading lowers that point and the extension can overshoot.", "In HISS the relaxation energy of Zn_Ti(0) is from a calculated point that the curves leave out, where the carrier has partly spread. The extended curve passes above it, at 4.26 eV, since the spreading lowers that point and the extension can overshoot.", "In r²SCAN a carrier spread over the cell on relaxing, so there are no values.", "In the search for starts, HSE06's perfect cell of this host gained energy by distorting, and a defect's two charges may take unequal parts of that gain."]}, "run_times": ["HSE06 relaxation and search for lower electronic states in our DFT code, 4 runs (130 atoms): 25 to 41 s each on one H100.", "HSE06 in our DFT code: both charges' relaxations, the points of both curves, and the searches for lower electronic states (130 atoms): 253 s on one H100.", "HSE06 relaxation of the perfect supercell, and band edges in the primitive cell, in our DFT code (130 atoms): 22 s on one H100.", "DD-r²SCAN in our DFT code: both charges' relaxations, the points of both curves, and the searches for lower electronic states (130 atoms): 307 s on one H100.", "DD-r²SCAN relaxation of the perfect supercell, and band edges in the primitive cell, in our DFT code (130 atoms): 32 s on one H100.", "HISS in our DFT code: both charges' relaxations, the points of both curves, and the searches for lower electronic states (130 atoms): 363 s on one H100.", "HISS relaxation of the perfect supercell, and band edges in the primitive cell, in our DFT code (130 atoms): 38 s on one H100.", "r²SCAN in our DFT code: both charges' relaxations, the points of both curves, and the searches for lower electronic states (130 atoms): 1,110 s on 32 vCPUs (AMD EPYC 9755).", "r²SCAN relaxation of the perfect supercell, and band edges in the primitive cell, in our DFT code (130 atoms): 18 s on 32 vCPUs (Intel Xeon)."]}